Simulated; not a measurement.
{"formula": "Nd2Ni2In", "space_group": "P4/mbm", "property": "plasma frequency and Fermi velocity", "method": {"name": "r²SCAN", "program": "Our DFT code and BoltzTraP2 26.3.1", "known_error": "In our tests on 28 metals, its plasma frequencies missed the measured ones by 13% in the median and were mostly too high, most of all in the magnets Fe and FeSn, at 1.7 and 2.6 times the measured."}, "notes": ["BoltzTraP2 interpolated the bands from 644 irreducible k-points. The sums over the Fermi surface are at 300 K, without spin–orbit coupling. The plasma frequency is Drude's, unscreened. All electrons are taken to have one mean free path λ, which isn't calculated. Correlations that make electrons heavier are left out.", "The remaining notes are on the crystal's structure and ground state.", "A real form can lie above another if it is made at high pressure or temperature. DFT can also misrank two forms, as r²SCAN puts rutile above anatase, and hcp Co above bcc.", "Nd is calculated as trivalent, with its 4f electrons held in the core, so their moment and levels are left out. Its PAW file is pslibrary's, regenerated with an added f projector that was set by agreement with VASP."], "structure": {"cell": {"a": 7.509, "c": 3.814}, "sites": [["Nd", "4g", 0.1784, 0.6784, 0], ["Ni", "4h", 0.3844, 0.8844, 0.5], ["In", "2b", 0, 0, 0.5]], "relaxed_in": "r²SCAN", "starting_structure": "a calculated one from the Materials Project"}, "values": {"plasma_frequency_eV": 3.57, "rms_fermi_velocity_1e5_m_per_s": 4.07, "resistivity_times_mean_free_path_1e-16_ohm_m2": 16.7, "lowest_plasma_frequency_eV": 3.21, "highest_plasma_frequency_eV": 4.19, "resistivity_times_mean_free_path_along_best_axis_1e-16_ohm_m2": 13.2, "resistivity_times_mean_free_path_along_worst_axis_1e-16_ohm_m2": 19.3}, "ground_state": {"method": "r²SCAN", "program": "our DFT code", "energy_above_hull_meV_per_atom": 25, "magnetic_order_without_4f_moments": "none"}, "notes_on_the_results": {"notes": ["The plasma frequency is 3.21 eV in the ab plane and 4.19 along c, with a root mean square of 3.57. On their own k-mesh, these sums have 0.63 states per eV and atom at the Fermi level.", "The resistivity times λ is 19.3 × 10⁻¹⁶ Ω m² in the ab plane and 13.2 along c, with a harmonic mean of 16.7.", "The remaining notes are on the crystal's structure and ground state.", "The crystal lies 25 meV per atom above another structure of this formula, one built by analogy with a form of Sm₂Ni₂In, in space group Cmmm."]}, "run_times": {"this_property": ["Our DFT code, r²SCAN single point with band energies (10 atoms, 216 k-points, bands at 48 k-points): 28 s on 4 vCPUs (AMD EPYC).", "Our DFT code, r²SCAN single point with band energies, 6 runs (10 atoms, 216 k-points): from 10 s (bands at 110 k-points) to 22 s (bands at 644 k-points) on 16 vCPUs (AMD EPYC), summing to 1.8 min.", "BoltzTraP2, band interpolation and Boltzmann transport, 4 runs (10 atoms): from 3 s (8 bands, 110 irreducible k-points) to 7 s (10 bands, 644 irreducible k-points) on 4 vCPUs (AMD EPYC), summing to 18 s.", "Together these used 32 vCPU-minutes."]}}